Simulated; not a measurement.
{"formula": "Ca2FeGe2", "space_group": "C2/m", "property": "Bader charges", "method": {"name": "r²SCAN, with Bader's analysis of the density", "program": "our DFT code", "known_error": "In our tests on over 100 crystals, our DFT code's and VASP's mean charges of an element differed by 0.01 e in the median, and by about 0.3 e at most, in perchlorates, where our DFT code's match a calculation with all the electrons."}, "notes": ["Sites are numbered by element in the order of the structure's list, and are given only where an element's atoms differ by 0.05 e or more.", "A Bader charge is not an oxidation state: in a salt it's usually smaller, and in an alloy it also counts how the atoms share the space.", "Our own script averages the atoms' charges, and gives any maximum of the density on a bond between two like atoms of a non-metal or metalloid to those atoms.", "Electrons between the atoms, as in an electride, count as an atom's unless the density has a maximum there.", "The remaining notes are on the crystal's structure and ground state.", "r²SCAN puts the magnetic metals Cr, Fe and Co too low in energy beside many of their compounds, so one that has been made can seem unstable, most of all where that element is among its competing phases.", "r²SCAN can give a metal moments that are too large, or that the real one lacks, and can choose the wrong order."], "caution": "The crystal's structure or ground state is in some doubt; see the notes after the results.", "structure": {"cell": {"a": 10.876, "b": 4.371, "c": 10.428, "beta": 119.33}, "sites": [["Ca", "4i", 0.0028, 0, 0.1715], ["Ca", "4i", 0.1834, 0, 0.6039], ["Fe", "4i", 0.2792, 0, 0.133], ["Ge", "4i", 0.3453, 0, 0.9315], ["Ge", "4i", 0.5079, 0, 0.3774]], "relaxed_in": "r²SCAN", "starting_structure": "a calculated one from the Alexandria database"}, "values": {"mean_charges_e": {"Ca": 1.35, "Fe": 0.0, "Ge": -1.35}, "charges_of_unlike_sites_e": {"Ge1": -1.13, "Ge2": -1.56}, "mean_basin_volumes_Å3": {"Ca": 14.6, "Fe": 17.8, "Ge": 30.6}}, "ground_state": {"method": "r²SCAN", "program": "our DFT code", "energy_above_hull_meV_per_atom": 102, "magnetic_order": "antiferromagnetic"}, "notes_on_the_results": {"notes": ["The remaining notes are on the crystal's structure and ground state.", "In its magnetic order, a distortion strains the crystal by up to 0.4% and shifts atoms by up to 0.03 Å, which is averaged out in the structure that is given."]}, "run_times": {"this_property": ["Our DFT code, r²SCAN single point with Bader charges (20 atoms, 240 k-points, spin-polarised): 1.9 min on 16 vCPUs (AMD EPYC)."]}}